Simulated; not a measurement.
{"formula": "C28H26Cu2N6S4", "space_group": "P-1", "property": "electric field gradients and quadrupole couplings", "method": {"name": "r²SCAN+rVV10", "program": "dft", "known_error": "In our tests on 74 crystals, 83 quadrupole couplings of various elements lay typically 10% from the measured ones, and within 25% four times in five, though small ones can be far off."}, "notes": ["The gradients are for atoms at rest. Vzz is the tensor's principal value of largest size. A coupling is the size of eQVzz/h, for the isotope's tabulated quadrupole moment Q (Stone, IAEA, INDC(NDS)-0833, 2021). A site's number counts its element's sites in the structure's order.", "Our tests had no ²H, and no ¹⁴N in a molecule. Where water or a CH₃, NH₃ or NH₄ group turns, a measured coupling is an average, and can be far smaller.", "The remaining notes are on the crystal's structure and ground state.", "r²SCAN+rVV10 puts Cu's and Ag's filled d levels too high, so such a compound's gap is typically 0.6 to 1.1 eV too narrow, and can close."], "caution": "Some of these results are doubtful; see the notes after them.", "structure": {"cell": {"a": 7.885, "b": 8.88, "c": 10.599, "alpha": 102.8, "beta": 95.1, "gamma": 106.43}, "sites": [["N", "2i", 0.0585, 0.3843, 0.0933], ["N", "2i", 0.1446, 0.581, 0.6393], ["N", "2i", 0.2551, 0.1739, 0.2149], ["H", "2i", 0.0109, 0.0581, 0.2611], ["H", "2i", 0.0428, 0.1841, 0.5521], ["H", "2i", 0.1088, 0.9544, 0.0888], ["H", "2i", 0.1089, 0.2646, 0.3487], ["H", "2i", 0.1573, 0.0664, 0.614], ["H", "2i", 0.1836, 0.8542, 0.8665], ["H", "2i", 0.2401, 0.9814, 0.3879], ["H", "2i", 0.3412, 0.1869, 0.4752], ["H", "2i", 0.3218, 0.6235, 0.0578], ["H", "2i", 0.3646, 0.9094, 0.6931], ["H", "2i", 0.3914, 0.5382, 0.828], ["H", "2i", 0.3895, 0.8321, 0.2674], ["H", "2i", 0.4128, 0.3961, 0.3374], ["Cu", "2i", 0.0185, 0.5105, 0.2533], ["C", "2i", 0.067, 0.3464, 0.9811], ["C", "2i", 0.0836, 0.0744, 0.5247], ["C", "2i", 0.1355, 0.1494, 0.3135], ["C", "2i", 0.201, 0.6089, 0.5453], ["C", "2i", 0.2133, 0.0961, 0.4261], ["C", "2i", 0.2202, 0.0637, 0.1004], ["C", "2i", 0.2881, 0.9694, 0.8811], ["C", "2i", 0.3231, 0.0885, 0.0017], ["C", "2i", 0.3899, 0.0001, 0.7858], ["C", "2i", 0.3953, 0.3145, 0.2416], ["C", "2i", 0.4318, 0.7354, 0.0747], ["C", "2i", 0.4655, 0.2376, 0.025], ["C", "2i", 0.4701, 0.8523, 0.1915], ["C", "2i", 0.4991, 0.3489, 0.1491], ["S", "2i", 0.0786, 0.2922, 0.8249], ["S", "2i", 0.2794, 0.6487, 0.4142]], "relaxed_in": "r²SCAN+rVV10", "starting_structure": "a measured one from the Crystallography Open Database"}, "values": {"sites": {"N1": {"Vzz_1e21_V_per_m2": -3.19, "asymmetry": 0.19, "isotope": "14N", "quadrupole_coupling_size_MHz": 1.58, "highest_NQR_line_MHz": 1.26}, "N2": {"Vzz_1e21_V_per_m2": -3.29, "asymmetry": 0.15, "isotope": "14N", "quadrupole_coupling_size_MHz": 1.62, "highest_NQR_line_MHz": 1.28}, "N3": {"Vzz_1e21_V_per_m2": -1.98, "asymmetry": 0.1, "isotope": "14N", "quadrupole_coupling_size_MHz": 0.98, "highest_NQR_line_MHz": 0.759}, "H1": {"Vzz_1e21_V_per_m2": 2.67, "asymmetry": 0.11, "isotope": "2H", "quadrupole_coupling_size_MHz": 0.185, "highest_NQR_line_MHz": 0.143}, "H2": {"Vzz_1e21_V_per_m2": 2.64, "asymmetry": 0.02, "isotope": "2H", "quadrupole_coupling_size_MHz": 0.183, "highest_NQR_line_MHz": 0.138}, "H3": {"Vzz_1e21_V_per_m2": 2.7, "asymmetry": 0.09, "isotope": "2H", "quadrupole_coupling_size_MHz": 0.186, "highest_NQR_line_MHz": 0.144}, "H4": {"Vzz_1e21_V_per_m2": 2.59, "asymmetry": 0.08, "isotope": "2H", "quadrupole_coupling_size_MHz": 0.179, "highest_NQR_line_MHz": 0.138}, "H5": {"Vzz_1e21_V_per_m2": 2.74, "asymmetry": 0.04, "isotope": "2H", "quadrupole_coupling_size_MHz": 0.189, "highest_NQR_line_MHz": 0.144}, "H6": {"Vzz_1e21_V_per_m2": 2.73, "asymmetry": 0.05, "isotope": "2H", "quadrupole_coupling_size_MHz": 0.189, "highest_NQR_line_MHz": 0.144}, "H7": {"Vzz_1e21_V_per_m2": 2.69, "asymmetry": 0.03, "isotope": "2H", "quadrupole_coupling_size_MHz": 0.186, "highest_NQR_line_MHz": 0.141}, "H8": {"Vzz_1e21_V_per_m2": 2.66, "asymmetry": 0.04, "isotope": "2H", "quadrupole_coupling_size_MHz": 0.184, "highest_NQR_line_MHz": 0.14}, "H9": {"Vzz_1e21_V_per_m2": 2.8, "asymmetry": 0.06, "isotope": "2H", "quadrupole_coupling_size_MHz": 0.194, "highest_NQR_line_MHz": 0.148}, "H10": {"Vzz_1e21_V_per_m2": 2.83, "asymmetry": 0.05, "isotope": "2H", "quadrupole_coupling_size_MHz": 0.195, "highest_NQR_line_MHz": 0.149}, "H11": {"Vzz_1e21_V_per_m2": 2.74, "asymmetry": 0.07, "isotope": "2H", "quadrupole_coupling_size_MHz": 0.189, "highest_NQR_line_MHz": 0.145}, "H12": {"Vzz_1e21_V_per_m2": 2.84, "asymmetry": 0.05, "isotope": "2H", "quadrupole_coupling_size_MHz": 0.196, "highest_NQR_line_MHz": 0.15}, "H13": {"Vzz_1e21_V_per_m2": 2.78, "asymmetry": 0.12, "isotope": "2H", "quadrupole_coupling_size_MHz": 0.192, "highest_NQR_line_MHz": 0.15}, "Cu": {"Vzz_1e21_V_per_m2": -4.26, "asymmetry": 0.56, "Vzz_axis": "at 28° to its shortest bond (to N)", "isotope": "63Cu", "quadrupole_coupling_size_MHz": 22.7, "highest_NQR_line_MHz": 11.9}, "C1": {"Vzz_1e21_V_per_m2": -2.97, "asymmetry": 0.04}, "C2": {"Vzz_1e21_V_per_m2": 0.68, "asymmetry": 0.9}, "C3": {"Vzz_1e21_V_per_m2": 4.25, "asymmetry": 0.18}, "C4": {"Vzz_1e21_V_per_m2": -2.9, "asymmetry": 0.02}, "C5": {"Vzz_1e21_V_per_m2": 1.02, "asymmetry": 0.69}, "C6": {"Vzz_1e21_V_per_m2": -3.13, "asymmetry": 0.85}, "C7": {"Vzz_1e21_V_per_m2": 3.21, "asymmetry": 0.31}, "C8": {"Vzz_1e21_V_per_m2": 2.61, "asymmetry": 0.24}, "C9": {"Vzz_1e21_V_per_m2": 3.24, "asymmetry": 0.1}, "C10": {"Vzz_1e21_V_per_m2": -3.26, "asymmetry": 0.23}, "C11": {"Vzz_1e21_V_per_m2": 3.05, "asymmetry": 0.26}, "C12": {"Vzz_1e21_V_per_m2": 3.38, "asymmetry": 0.16}, "C13": {"Vzz_1e21_V_per_m2": 3.73, "asymmetry": 0.11}, "C14": {"Vzz_1e21_V_per_m2": 3.27, "asymmetry": 0.18}, "S1": {"Vzz_1e21_V_per_m2": 21.5, "asymmetry": 0.16, "isotope": "33S", "quadrupole_coupling_size_MHz": 36.1, "highest_NQR_line_MHz": 18.1}, "S2": {"Vzz_1e21_V_per_m2": 21.4, "asymmetry": 0.2, "isotope": "33S", "quadrupole_coupling_size_MHz": 35.9, "highest_NQR_line_MHz": 18.1}}}, "ground_state": {"method": "r²SCAN+rVV10", "program": "dft", "energy_above_hull_meV_per_atom": 202, "magnetic_order": "none"}, "notes_on_the_results": {"notes": ["By Löwdin's projections, Cu's d orbitals hold 9.73 electrons, and dxy + dx²−y² − (dxz + dyz)/2 − dz² is +0.08, with z along the axis of Vzz. These counts move charge from anions to cations, so they compare only between sites with like neighbours, and to about 0.03 electron. A positive imbalance makes Vzz more positive, but uneven p orbitals, which aren't counted, often outweigh it.", "Where the asymmetry is near 1, Vzz's sign and axis say little.", "The remaining notes are on the crystal's structure and ground state.", "Its volume ends 6% smaller than in the measured structure from which it began. The calculation leaves out thermal and zero-point expansion."]}, "run_times": {"this_property": ["r²SCAN+rVV10 single point with electric field gradients (66 atoms, 64 k-points): 39 s on 16 vCPUs (AMD EPYC).", "r²SCAN+rVV10 single point (66 atoms, 64 k-points): 79 s on 16 vCPUs (AMD EPYC).", "Together these used 31 vCPU-minutes."]}}